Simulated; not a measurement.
{"formula": "GaAs", "space_group": "F-43m", "property": "a dopant's or impurity's charge states, levels and formation energy", "of": {"defect": "W on Ga's site"}, "series": ["Guests on Ga's site in GaAs (F-43m)", "W on Ga's site in different crystals"], "results": {"r²SCAN": {"method": {"name": "r²SCAN supercell at one k-point, searched from several starting structures in PBEsol, corrected for its size, and set against HSE06's band edges, with the energies of the states that are stable or nearly so from a larger supercell of 128 atoms at four k-points", "program": "VASP 6.6.1 for the supercells and the alignment of the band edges, and our DFT code for the host's permittivities, gap in HSE06 and competing phases, with our own scripts for the search, the relaxations and the size correction", "known_error": "As it's run here, against 33 measured levels of 4d and 5d metals on a site (21 in Si or Ge), this method was 0.18 eV off on average, or 14% of the gap (35% at worst), and mostly too high, where guessing mid-gap is 26% off. Any that it didn't find in the gap (5) count as at its edge. That passed our mark. The tests of the method as it's run here weren't blind: the calculation, and our rules for which values count, were refined after results on those cases had been seen, though nothing was fitted to them. Formation energies were checked only for 8 interstitial 3d metals in Si, and were 0.43 eV (16%) from measured ones on average, and mostly too low.", "formation_energies": "They are VASP's, all lowered by 0.06 eV, which is our DFT code's difference from it on single points at a charge of +1, each with its own elements. That is because VASP's PAW files here are lighter."}, "values": {"host_band_gap_in_HSE06_eV": 1.36, "stable_charges": [1, 0, -1], "transition_levels": [{"charges": "+1/0", "above_valence_band_eV": 0.89, "below_conduction_band_eV": 0.46}, {"charges": "0/-1", "above_valence_band_eV": 1.24, "below_conduction_band_eV": 0.12}], "formation_energy_with_fermi_level_at_valence_band_top_eV": {"+2": 2.32, "+1": 1.95, "0": 2.84, "-1": 4.07, "-2": 5.94}, "formation_energy_with_fermi_level_in_mid_gap_eV": 2.62, "growth_for_these_energies": {"favours_the_defect": "most", "chemical_potentials_from_elements_at_0_K_eV": {"W": 0.0, "Ga": -0.75}, "in_equilibrium_with": ["elemental W", "solid W₂As₃ from the Materials Project"]}, "unpaired_electrons": {"+1": 2, "0": null, "-1": 0}, "capture_of_a_carrier": {"check_of_the_relaxation_energy": {"method": "r²SCAN in VASP, on its own structures, corrected for each cell's size", "in_the_first_supercell_at_one_k_point_eV": 0.09, "in_128_atoms_with_four_k_points_eV": 0.09}, "charge_before": 0, "captures": "hole", "zero_phonon_line_eV": 0.89, "relaxation_energy_eV": 0.09, "mean_phonon_energy_meV": null, "huang_rhys_factor": null, "classical_barrier_to_nonradiative_capture_eV": null, "emission_peak_if_radiative_eV": 0.8, "emission_width_at_300_K_eV": 0.16}}, "bader_charges": {"method": "Bader's partition of r²SCAN's density in our DFT code, on VASP's structures and spins, in units of e. They are usually much smaller than formal charges.", "by_the_cell's_charge": {"+1": {"guest": 0.99, "atom_that_it_replaces": 0.77, "nearest_neighbours": [{"element": "As", "count": 4, "mean_charge": -0.76, "in_the_perfect_crystal": -0.77}]}, "0": {"guest": 0.87, "atom_that_it_replaces": 0.77, "nearest_neighbours": [{"element": "As", "count": 4, "mean_charge": -0.77, "in_the_perfect_crystal": -0.77}]}, "−1": {"guest": 0.75, "atom_that_it_replaces": 0.77, "nearest_neighbours": [{"element": "As", "count": 4, "mean_charge": -0.76, "in_the_perfect_crystal": -0.77}]}}}, "second_code": {"method": "Our DFT code repeated the stable states in r²SCAN as single points on VASP's structures and spins, with its own PAW files and its own energies of the elements. It then searched each for a lower electronic state, with the spin free and the atoms held. The structures, the band edges, any change in a larger supercell and any hydrogen-like estimate are taken from the first calculation, so those aren't checked.", "levels_above_valence_band": {"(+1/0)": {"VASP_eV": 0.89, "dft_eV": 0.91, "difference_as_percent_of_the_gap": 1.6}, "(0/−1)": {"VASP_eV": 1.24, "dft_eV": 1.26, "difference_as_percent_of_the_gap": 1.5}}, "formation_energy_from_the_elements_in_mid_gap": {"VASP_eV": 3.43, "dft_eV": 3.37, "difference_as_percent": -1.7}, "search_by_charge": {"+1": "It found no state more than 0.05 eV lower.", "0": "It found no state more than 0.05 eV lower.", "−1": "It found no state more than 0.05 eV lower."}}, "g0w0": {"method": "Our DFT code ran G₀W₀ from r²SCAN, without spin–orbit coupling, on the host's own cell, with a k-mesh of 4×4×4, and on the defect's closed shells, with the supercell's 54 sites and one k-point. A closed shell's quasiparticle gives the level with the atoms held, and our own code corrects that for the cell's size, taking its charge as a point. VASP's energy of the relaxation that follows is added where an electron leaves, and subtracted where one arrives. A level that takes several electrons at once is the mean of its steps. These levels weren't converged in the cell's size or checked against measurements, and a d or f level can depend strongly on the functional from which G₀W₀ starts.", "host's_gap_eV": 1.41, "levels": {"(0/−1)": {"r²SCAN's_level_as_percent_of_HSE06's_gap": 91, "G₀W₀'s_level_above_its_valence_band_eV": 1.35, "as_percent_of_its_gap": 95, "steps": [{"from_charge": -1, "to_charge": 0, "G₀W₀'s_level_with_the_atoms_held_eV": 1.28, "r²SCAN's_relaxation_energy_eV": 0.07}]}}}}, "HSE06": {"method": {"name": "HSE06 supercell at one k-point, with the atoms relaxed from where r²SCAN left them after a search in PBEsol, and also from where the other hybrid did, and corrected for its size, with r²SCAN's changes of energy in a larger supercell of 128 atoms at four k-points", "program": "Our DFT code, after the semilocal runs in VASP 6.6.1, with our own scripts for the search, the relaxations and the size correction", "known_error": "As it's run here, against 33 measured levels of 4d and 5d metals on a site (21 in Si or Ge), this method was 0.12 eV off on average, or 10% of the gap (32% at worst), and mostly too high, where guessing mid-gap is 26% off. Any that it didn't find in the gap (6) count as at its edge. That passed our mark. The tests of the method as it's run here weren't blind: the calculation, and our rules for which values count, were refined after results on those cases had been seen, though nothing was fitted to them."}, "values": {"host_band_gap_eV": 1.36, "stable_charges": [1, 0, -1], "transition_levels": [{"charges": "+1/0", "above_valence_band_eV": 0.89, "below_conduction_band_eV": 0.46}, {"charges": "0/-1", "above_valence_band_eV": 1.31, "below_conduction_band_eV": 0.04}]}}, "DD-RSH-CAM": {"method": {"name": "DD-RSH-CAM supercell at one k-point, with the atoms relaxed from where r²SCAN left them after a search in PBEsol, and corrected for its size, with r²SCAN's changes of energy in a larger supercell of 128 atoms at four k-points", "program": "Our DFT code, after the semilocal runs in VASP 6.6.1, with our own scripts for the search, the relaxations and the size correction", "known_error": "As it's run here, against 31 measured levels of 4d and 5d metals on a site (21 in Si or Ge), this method was 0.17 eV off on average, or 13% of the gap (32% at worst), and mostly too high, where guessing mid-gap is 25% off. Any that it didn't find in the gap (6) count as at its edge. That passed our mark. It gave no value for 2 more. The tests of the method as it's run here weren't blind: the calculation, and our rules for which values count, were refined after results on those cases had been seen, though nothing was fitted to them."}, "values": {"host_band_gap_eV": 1.57, "stable_charges": [1, 0, -1], "transition_levels": [{"charges": "+1/0", "above_valence_band_eV": 0.9, "below_conduction_band_eV": 0.67}, {"charges": "0/-1", "above_valence_band_eV": 1.4, "below_conduction_band_eV": 0.18}], "capture_of_a_carrier": {"charge_before": 0, "captures": "hole", "zero_phonon_line_eV": 0.9, "relaxation_energy_eV": 0.22, "mean_phonon_energy_meV": 22, "huang_rhys_factor": 10.2, "classical_barrier_to_nonradiative_capture_eV": 0.52, "emission_peak_if_radiative_eV": 0.68, "emission_width_at_300_K_eV": 0.26}}}}, "formation_energy_from_the_elements_in_mid_gap": {"about": "The guest comes from its element at 0 K, and any atom that it replaces returns to its own, so no compound limits their chemical potentials. The Fermi level is in the middle of HSE06's gap, and each method has its own lowest charge there. The elements have r²SCAN's structures and magnetic orders in each method, but for weak moments and moves worth under 0.05 eV, and any change that r²SCAN found in a larger supercell is added in each. Unless it's noted otherwise, the r²SCAN and rev-vdW-DF2 values are VASP's, shifted by our DFT code's difference from it on single points in r²SCAN. The HSE06 value comes from the same code and supercells as its levels, with no dispersion forces. The rev-vdW-DF2 value comes from single points in VASP on r²SCAN's structures and spins, at each charge within 0.5 eV of the lowest in r²SCAN. HSE06's and rev-vdW-DF2's formation energies haven't been checked against measurements. HSE06's value rests on elemental W, and a hybrid is poorly suited to a metal with partly filled d bands.", "r²SCAN": {"program": "VASP, shifted towards our DFT code", "charge": 1, "energy_eV": 3.37}, "HSE06": {"program": "our DFT code", "charge": 1, "energy_eV": 3.57, "by_charge_with_fermi_level_at_valence_band_top_eV": {"+1": 2.89, "0": 3.79, "−1": 5.1}}, "rev-vdW-DF2": {"program": "VASP, shifted towards our DFT code", "charge": 1, "energy_eV": 3.54}, "agreement": {"on_the_sign": "they agree", "spread_eV": 0.2, "spread_as_percent_of_the_mean_size": 6}}, "explaining_quantities": {"about": "These are for the first supercell, and the charges that came out stable, except those whose energy is only an estimate. Each functional relaxes from the last one's structure, and stops once it's predicted to gain under 8 meV more (16 in r²SCAN, after its first step), so distances may be a few hundredths of an Å off its own minimum, or still the last one's. One k-point can split bonds that should be equal, by as much as 6% for a soft centre in a narrow gap, and so a splitting of that size doesn't show a real distortion. A guest's move off its site may be false too. Orbitals are Kohn–Sham ones at the supercell's one k-point, which misses the band edges, and count from that functional's own valence-band top with no correction for the cell's charge, so they aren't transition levels. The nearest atoms needn't all be bonded.", "host_band_edges_on_r²SCAN's_structure_with_the_mean_potentials_aligned": {"r²SCAN": {"valence_band_top_eV": 0.0, "conduction_band_bottom_eV": 0.93}, "HSE06": {"valence_band_top_eV": -0.17, "conduction_band_bottom_eV": 1.19}}, "host_static_permittivity_in_r²SCAN_principal_values": [13.6, 13.6, 13.6], "r²SCAN": {"moments_and_shares": "within VASP's atomic spheres", "nearest_atoms_of_the_replaced_atom_Å": {"As": [2.45, 2.45, 2.45, 2.45]}, "by_charge": {"+1": {"nearest_atoms_Å": {"As": [2.47, 2.47, 2.47, 2.47]}, "guest_off_its_site_Å": 0.06, "largest_move_of_a_host_atom_Å": 0.05, "the_cell's_moment_μB": 2, "moment_on_the_guest_μB": 1.59, "highest_filled_orbital": {"eV": -0.27, "percent_on_the_guest": 16}, "lowest_empty_orbital": {"eV": 0.98, "percent_on_the_guest": 51}}, "0": {"is_settled": false, "nearest_atoms_Å": {"As": [2.44, 2.44, 2.46, 2.46]}, "guest_off_its_site_Å": 0.02, "largest_move_of_a_host_atom_Å": 0.04, "the_cell's_moment_μB": 1, "moment_on_the_guest_μB": 0.8, "highest_filled_orbital": {"eV": 0.73, "percent_on_the_guest": 68}, "lowest_empty_orbital": {"eV": 1.12, "percent_on_the_guest": 67}}, "-1": {"nearest_atoms_Å": {"As": [2.4, 2.41, 2.44, 2.45]}, "guest_off_its_site_Å": 0.01, "largest_move_of_a_host_atom_Å": 0.06, "the_cell's_moment_μB": 0, "highest_filled_orbital": {"eV": 0.86, "percent_on_the_guest": 68}, "lowest_empty_orbital": {"eV": 1.53, "percent_on_the_guest": 38}}}}, "HSE06": {"moments_and_shares": "Hirshfeld's and Voronoi's, in our DFT code", "nearest_atoms_of_the_replaced_atom_Å": {"As": [2.45, 2.45, 2.45, 2.45]}, "by_charge": {"+1": {"nearest_atoms_Å": {"As": [2.45, 2.45, 2.46, 2.46]}, "guest_off_its_site_Å": 0.08, "largest_move_of_a_host_atom_Å": 0.05, "the_cell's_moment_μB": 2, "moment_on_the_guest_μB": 1.55, "highest_filled_orbital": {"eV": -0.35, "percent_on_the_guest": 2}, "lowest_empty_orbital": {"eV": 1.32, "percent_on_the_guest": 36}}, "0": {"nearest_atoms_Å": {"As": [2.43, 2.44, 2.44, 2.45]}, "guest_off_its_site_Å": 0.02, "largest_move_of_a_host_atom_Å": 0.03, "the_cell's_moment_μB": 1, "moment_on_the_guest_μB": 0.77, "highest_filled_orbital": {"eV": 0.54, "percent_on_the_guest": 51}, "lowest_empty_orbital": {"eV": 1.61, "percent_on_the_guest": 46}}, "-1": {"nearest_atoms_Å": {"As": [2.41, 2.41, 2.43, 2.43]}, "guest_off_its_site_Å": 0.04, "largest_move_of_a_host_atom_Å": 0.08, "the_cell's_moment_μB": 0, "highest_filled_orbital": {"eV": 0.75, "percent_on_the_guest": 50}, "lowest_empty_orbital": {"eV": 1.92, "percent_on_the_guest": 26}}}}, "DD-RSH-CAM": {"moments_and_shares": "Hirshfeld's and Voronoi's, in our DFT code", "nearest_atoms_of_the_replaced_atom_Å": {"As": [2.45, 2.45, 2.45, 2.45]}, "by_charge": {"+1": {"nearest_atoms_Å": {"As": [2.44, 2.44, 2.45, 2.45]}, "guest_off_its_site_Å": 0.09, "largest_move_of_a_host_atom_Å": 0.06, "the_cell's_moment_μB": 2, "moment_on_the_guest_μB": 1.58, "highest_filled_orbital": {"eV": -0.33, "percent_on_the_guest": 2}, "lowest_empty_orbital": {"eV": 1.36, "percent_on_the_guest": 35}}, "0": {"nearest_atoms_Å": {"As": [2.46, 2.46, 2.46, 2.47]}, "guest_off_its_site_Å": 0.07, "largest_move_of_a_host_atom_Å": 0.1, "the_cell's_moment_μB": 3, "moment_on_the_guest_μB": 2.12, "highest_filled_orbital": {"eV": 0.58, "percent_on_the_guest": 37}, "lowest_empty_orbital": {"eV": 1.8, "percent_on_the_guest": 35}}, "-1": {"nearest_atoms_Å": {"As": [2.4, 2.4, 2.43, 2.43]}, "guest_off_its_site_Å": 0.01, "largest_move_of_a_host_atom_Å": 0.07, "the_cell's_moment_μB": 0, "highest_filled_orbital": {"eV": 0.74, "percent_on_the_guest": 50}, "lowest_empty_orbital": {"eV": 2.01, "percent_on_the_guest": 26}}}}}, "structure": {"host": {"relaxed_in": "r²SCAN", "relaxed_by": "our DFT code", "cell": {"a": 5.668}, "sites": [["Ga", "4a", 0, 0, 0], ["As", "4c", 0.25, 0.25, 0.25]], "starting_structure": "a measured one from the Crystallography Open Database"}, "defect_in_r²SCAN": {"supercell_vectors_Å": [[-8.502, 0.0, 8.502], [0.0, 8.502, 8.502], [-8.502, 8.502, 0.0]], "the_16_nearest_atoms_from_the_guest_by_charge_Å": {"+1": [["As", 1.44, -1.38, -1.45], ["As", -1.46, -1.38, 1.44], ["As", 1.4, 1.48, 1.4], ["As", -1.41, 1.47, -1.4], ["Ga", 0.02, -2.8, 2.86], ["Ga", 2.86, -2.8, 0.03], ["Ga", -0.04, -2.8, -2.87], ["Ga", -2.87, -2.8, -0.04], ["Ga", 2.85, 0.05, 2.85], ["Ga", -2.86, 0.05, -2.86], ["Ga", 2.85, 0.1, -2.87], ["Ga", -2.87, 0.1, 2.85], ["Ga", -0.04, 2.92, 2.84], ["Ga", 2.84, 2.92, -0.04], ["Ga", 0.02, 2.91, -2.85], ["Ga", -2.86, 2.91, 0.03]], "0, not settled": [["As", -1.41, -1.41, 1.4], ["As", 1.41, -1.42, -1.4], ["As", 1.4, 1.44, 1.42], ["As", -1.4, 1.44, -1.42], ["Ga", 2.83, 0.01, -2.83], ["Ga", -2.83, 0.02, 2.83], ["Ga", 0.02, -2.83, 2.84], ["Ga", -0.03, -2.82, -2.84], ["Ga", -2.85, -2.83, -0.01], ["Ga", 2.85, -2.83, 0.01], ["Ga", 2.85, 0.03, 2.85], ["Ga", 2.84, 2.86, -0.01], ["Ga", -2.85, 0.03, -2.85], ["Ga", -2.84, 2.86, 0.01], ["Ga", -0.02, 2.87, 2.85], ["Ga", 0.02, 2.88, -2.86]], "-1": [["As", 1.38, -1.42, -1.37], ["As", -1.37, -1.41, 1.38], ["As", 1.4, 1.41, 1.41], ["As", -1.42, 1.41, -1.41], ["Ga", 2.81, -0.03, -2.81], ["Ga", -2.82, -0.04, 2.83], ["Ga", 0.0, -2.85, -2.82], ["Ga", -2.82, -2.84, 0.01], ["Ga", 2.84, 2.83, 0.01], ["Ga", 2.82, -2.85, 0.0], ["Ga", -0.01, 2.84, -2.84], ["Ga", 2.83, 0.0, 2.84], ["Ga", -2.84, 2.83, 0.0], ["Ga", 0.01, 2.83, 2.85], ["Ga", -0.01, -2.85, 2.83], ["Ga", -2.85, 0.01, -2.84]]}}}, "notes": {"on all the methods": ["Charges from +3 to −3 were calculated, in a supercell of 54 atoms whose images lie 12.0 Å apart. There, at one mean-value k-point, away from Γ, VASP relaxed 50 defect structures with PBEsol, and then, with r²SCAN, the best at each charge that the defect held. A relaxation stops, often at its first step in the second functional, once it is predicted to gain under 4 meV more in the first or 8 meV in the second (16 after its first step), and that gain is counted. One that runs out of steps may have up to 50 meV left. The size correction (after Kumagai and Oba) uses a static permittivity of 13.6. Of the structures in PBEsol, 24 began from random distortions, at charges of +2, +1, 0 and −1. Where PBEsol left other forms near the best there, the lowest few were relaxed in r²SCAN too. That stage found no clearly lower state that is counted.", "Only the nearest neighbours are listed, so longer bonds may be left out.", "Every value leaves out spin–orbit coupling, which in r²SCAN narrows the host's gap by 0.11 eV (11%). It is strong in the 5d shell of W, so any level or spin that involves that shell is less sure.", "The host was relaxed with its symmetry kept. On a coarser k-mesh that both codes took, VASP's gap with the supercell's PAW files differs from our DFT code's in HSE06 by −0.016 eV (−1.2%), and in DD-RSH-CAM by −0.075 eV (−4.7%). The conduction-band bottom is set by our DFT code's gap, so depths below it from VASP's cells would change by as much against VASP's own.", "DD-RSH-CAM's share of exact exchange comes from the electronic permittivity in r²SCAN, and wasn't made self-consistent. Fitted to the screening in the random-phase approximation on r²SCAN's bands, its inverse range is 1.20 Å⁻¹.", "The search can still miss a lower structure. In 91 settled defects of a random sample, twelve further random starting structures at each charge that they held lowered the least energy at some Fermi level by over 0.1 eV in 11, in r²SCAN's first supercell. The median of those falls was 0.4 eV (17% of the gap), and the largest 1.9 eV. Counting unstable charges too, 27 of 424 states fell by over 0.1 eV. This record's values include no such further random structures.", "To scale any error here, 0.1 eV is 7.4% of this crystal's gap in HSE06. The tests and other runs of ours that the methods' notes cite mostly used earlier builds of the programs."], "on r²SCAN": ["Aligned by the mean electrostatic potential, HSE06's valence-band top lies 0.17 eV below r²SCAN's, and its conduction-band bottom 0.25 eV above r²SCAN's, whose gap is 0.93 eV with the supercell's settings. Unless it is said below, a deep level stays put while those edges move, so its depth changes by that edge's shift.", "With r²SCAN, VASP also relaxed the states that are stable or nearly so in a larger supercell, of 128 atoms whose images lie 16.0 Å apart, and corrected them likewise. That changed their energies by +0.04 eV at +1, +0.05 eV at 0 and +0.05 eV at −1. In that cell they and the perfect crystal were last relaxed with four k-points in place of one, which by itself changed their energies by up to 0.04 eV. The results include those changes, while the structures and the relaxation that follows a capture are the first cell's. Any other charge takes the change of the nearest one that was repeated. Counting from the valence-band top, the first cell alone gave (+1/0) at 0.88 eV; (0/−1) at 1.24 eV.", "At a charge of +1, with two unpaired electrons and 81% of the atoms' spin on one W, it has 4 As at 2.47 Å, where Ga had 4 As at 2.45 Å. At a charge of 0, with one unpaired electron and 81% of the atoms' spin on one W, it has 4 As at 2.45 Å, where Ga had 4 As at 2.45 Å. At a charge of −1, it has 4 As at 2.40 to 2.45 Å, where Ga had 4 As at 2.45 Å.", "At a charge of 0 the defect can capture a hole from the valence-band top, which frees 0.89 eV. The atoms then move, by 1.5 amu^½ Å in mass-weighted distance, and give 0.09 eV to phonons, so the emission peaks at 0.80 eV. Of that relaxation, 0.03 eV is the correction for the cell's size, mostly for the ions' polarisation beyond it. The motion and its forces are only those within the cell. They relax too little within the cell for the phonons' energy to be told from noise, but by a classical estimate the band is 0.16 eV wide at half its height at 300 K. As it came, that energy is 24 meV, for a Huang–Rhys factor of 3.7, which is only for information. The two states' parabolas cross 1.8 eV up, which is the classical barrier to capture without light. Any error in HSE06's gap passes into these energies. This isn't the light of a transition within W's own d or f shells, which wasn't calculated. With so little relaxation the barrier can't be told from noise either. In our tests of an earlier version of this method in GaN, emission peaks were 0.15 to 0.9 eV too low, or 4 to 26% of its gap.", "Where W has a partly filled d or f shell, its levels are less sure, since r²SCAN misplaces such a shell. The spin isn't settled, since in the first supercell, with three unpaired electrons the charge of 0 lies only about 0.03 eV higher than with one.", "With the Fermi level at the valence-band top, the formation energy is 8.11 eV at a charge of −3. By these runs that charge is never stable, and in a larger cell the defect may not keep it.", "At a charge of −2, where it isn't stable, the last carriers may be the band's own, which only so small a cell holds near the defect. The level (0/−1) lies inside r²SCAN's own conduction band, and would leave the gap if it moved with that edge to HSE06's.", "The chemical potentials rest on energies at 0 K in r²SCAN, by our DFT code, of the elements, the host and any competing phases, each relaxed within its symmetry and searched for lower magnetic states in small cells. Those phases were picked from lists of known and predicted crystals by earlier calculations and learned potentials' estimates, so one may have been missed. Unmeasured cells that seem to be only the host with a little of the guest weren't counted."], "on HSE06": ["Our DFT code then relaxed the perfect cell and ten of the defect's structures in HSE06, on the same lattice. The perfect cell's atoms hardly moved. The valence-band top is the perfect cell's highest level, moved by HSE06's step from its k-point to the true top, and the gap of 1.4 eV is HSE06's by our DFT code.", "At each structure's end our DFT code searched for a lower electronic state, with the net spin free. The atoms were held in that search, so it can miss a state that is lower only once they have moved. For the states that count it found none more than 0.03 eV lower.", "At a charge of 0 the defect was also relaxed from the structure and spin that it has in DD-RSH-CAM, which gave no clearly lower state that it holds tightly.", "With r²SCAN, VASP also relaxed the states that are stable or nearly so in a larger supercell, of 128 atoms whose images lie 16.0 Å apart, and corrected them likewise. That changed their energies by +0.04 eV at +1, +0.05 eV at 0 and +0.05 eV at −1. In that cell they and the perfect crystal were last relaxed with four k-points in place of one, which by itself changed their energies by up to 0.04 eV. HSE06 wasn't run in that cell, and its energies at those charges are given the same changes. Any other charge takes the change of the nearest one that was repeated.", "As the Fermi level rises through the gap, the defect's charge goes from +1 to 0, then −1. (+1/0) lies 0.89 eV above the valence-band top and 0.46 eV below the conduction-band bottom. (0/−1) lies 1.31 eV above the valence-band top and 0.04 eV below the conduction-band bottom.", "Counting from the valence-band top, the study from r²SCAN's energies, in the same gap, has (+1/0) at 0.89 eV; (0/−1) at 1.24 eV.", "At a charge of +1, with two unpaired electrons and 77% of the atoms' spin on one W, it has 4 As at 2.46 Å, where Ga had 4 As at 2.45 Å. At a charge of 0, with one unpaired electron and 76% of the atoms' spin on one W, it has 4 As at 2.44 Å, where Ga had 4 As at 2.45 Å. At a charge of −1, it has 4 As at 2.42 Å, where Ga had 4 As at 2.45 Å.", "The defect's own relaxation in HSE06 gained 0.01 eV at +3, 0.01 eV at +2, 0.00 eV at +1, 0.00 eV at 0, 0.01 eV at −1, 0.01 eV at −2 and 0.02 eV at −3.", "At a charge of 0 the defect can capture a hole from the valence-band top, which frees 0.89 eV. The atoms then move, by 1.6 amu^½ Å in mass-weighted distance, and give 0.13 eV to phonons, so the emission peaks at 0.76 eV. Of that relaxation, 0.03 eV is the correction for the cell's size, mostly for the ions' polarisation beyond it. The motion and its forces are only those within the cell. By the forces that set off that motion, the phonons' mean energy is 24 meV, and so the Huang–Rhys factor is 5.6. That makes the band 0.13 eV wide at half its height in the cold, and 0.20 eV at 300 K. The two states' parabolas cross 1.1 eV up, which is the classical barrier to capture without light. Any error in HSE06's gap passes into these energies. Stiff modes rule the phonons' mean energy, so the Huang–Rhys factor is a lower bound. This isn't the light of a transition within W's own d or f shells, which wasn't calculated. This hybrid's light, as it's calculated here, wasn't checked against measurement.", "Where W has a partly filled d or f shell, its levels are less sure, since its starting structures and spins come from semilocal functionals, and a hybrid too can misplace such a shell.", "The level (0/−1) lies so near the conduction-band bottom that the charge −1 may not be stable."], "on DD-RSH-CAM": ["Our DFT code then relaxed the perfect cell and ten of the defect's structures in DD-RSH-CAM, on the same lattice. The perfect cell's atoms hardly moved. The valence-band top is the perfect cell's highest level, moved by DD-RSH-CAM's step from its k-point to the true top, and the gap of 1.6 eV is DD-RSH-CAM's by our DFT code. DD-RSH-CAM's share of exact exchange falls from 100% at short range to 9% at long range, which is the inverse of the crystal's electronic permittivity, and is half way between at 0.4 Å.", "At each structure's end our DFT code searched for a lower electronic state, with the net spin free. The atoms were held in that search, so it can miss a state that is lower only once they have moved. For the states that count it found none more than 0.03 eV lower.", "With r²SCAN, VASP also relaxed the states that are stable or nearly so in a larger supercell, of 128 atoms whose images lie 16.0 Å apart, and corrected them likewise. That changed their energies by +0.04 eV at +1, +0.05 eV at 0 and +0.05 eV at −1. In that cell they and the perfect crystal were last relaxed with four k-points in place of one, which by itself changed their energies by up to 0.04 eV. DD-RSH-CAM wasn't run in that cell, and its energies at those charges are given the same changes. Any other charge takes the change of the nearest one that was repeated.", "As the Fermi level rises through the gap, the defect's charge goes from +1 to 0, then −1. (+1/0) lies 0.90 eV above the valence-band top and 0.67 eV below the conduction-band bottom. (0/−1) lies 1.40 eV above the valence-band top and 0.18 eV below the conduction-band bottom.", "Counting from the valence-band top, the study from r²SCAN's energies, in HSE06's gap of 1.4 eV, has (+1/0) at 0.89 eV; (0/−1) at 1.24 eV. That puts (+1/0) 0.46 eV and (0/−1) 0.12 eV below HSE06's conduction-band bottom.", "At a charge of +1, with two unpaired electrons and 79% of the atoms' spin on one W, it has 4 As at 2.45 Å, where Ga had 4 As at 2.45 Å. At a charge of 0, with three unpaired electrons and 70% of the atoms' spin on one W, it has 4 As at 2.46 Å, where Ga had 4 As at 2.45 Å. At a charge of −1, it has 4 As at 2.40 to 2.43 Å, where Ga had 4 As at 2.45 Å.", "The defect's own relaxation in DD-RSH-CAM gained 0.01 eV at +3, 0.01 eV at +2, 0.01 eV at +1, 0.01 eV at 0, 0.01 eV at −1, 0.01 eV at −2 and 0.03 eV at −3.", "At a charge of 0 the defect can capture a hole from the valence-band top, which frees 0.90 eV. The atoms then move, by 3.2 amu^½ Å in mass-weighted distance, and give 0.22 eV to phonons, so the emission peaks at 0.68 eV. Of that relaxation, 0.03 eV is the correction for the cell's size, mostly for the ions' polarisation beyond it. The motion and its forces are only those within the cell. By the forces that set off that motion, the phonons' mean energy is 22 meV, and so the Huang–Rhys factor is 10. That makes the band 0.16 eV wide at half its height in the cold, and 0.26 eV at 300 K. The two states' parabolas cross 0.52 eV up, which is the classical barrier to capture without light. Any error in DD-RSH-CAM's gap passes into these energies. Stiff modes rule the phonons' mean energy, so the Huang–Rhys factor is a lower bound. This isn't the light of a transition within W's own d or f shells, which wasn't calculated. This hybrid's light, as it's calculated here, wasn't checked against measurement. This capture's relaxation rests on one k-point in the first supercell, and has no usable check on more. ", "Where W has a partly filled d or f shell, its levels are less sure, since its starting structures and spins come from semilocal functionals, and a hybrid too can misplace such a shell."]}, "run_times": ["HSE06 single point, with a search for lower states, in our DFT code (54 atoms): 16 s on one H100.", "HSE06 relaxation, with a search for lower states, in our DFT code (54 atoms): 10 s on one H100.", "HSE06 band edges of the host in our DFT code (2 atoms): 6 s on 16 vCPUs (AMD EPYC).", "HSE06 relaxation, with a search for lower states, in our DFT code, 10 runs (54 atoms): 14 to 39 s each on one H200.", "DD-RSH-CAM single point, with a search for lower states, in our DFT code (54 atoms): 23 s on one H100.", "DD-RSH-CAM relaxation, with a search for lower states, in our DFT code (54 atoms): 14 s on one H100.", "DD-RSH-CAM band edges of the host in our DFT code (2 atoms): 8 s on 16 vCPUs (AMD EPYC).", "DD-RSH-CAM relaxation, with a search for lower states, in our DFT code, 10 runs (54 atoms): 24 to 61 s each on one H200.", "HSE06 single point, with a search for lower states, in our DFT code (54 atoms): 13 s on one H200.", "DD-RSH-CAM single point, with a search for lower states, in our DFT code (54 atoms): 20 s on one H200.", "DD-RSH-CAM relaxation, with a search for lower states, in our DFT code (54 atoms): 750 s on 8 vCPUs (Intel Xeon).", "HSE06 single point of a reference in our DFT code, 2 runs (1 to 4 atoms): 14 to 31 s each on 8 vCPUs (AMD EPYC).", "r²SCAN single point, with a search for lower states, in our DFT code, 4 runs (54 atoms): 32 to 192 s each on 8 vCPUs (AMD EPYC).", "r²SCAN single point of a reference in our DFT code, 2 runs (1 to 4 atoms): 4 s each on 8 vCPUs (AMD EPYC).", "G₀W₀ of the host in our DFT code (2 atoms): 6 s on 16 vCPUs (AMD EPYC).", "G₀W₀ of a doped supercell in our DFT code (54 atoms): 67 s on 16 vCPUs (AMD EPYC)."]}